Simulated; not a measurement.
{"formula": "BaCa2GeBr8", "space_group": "P2/m", "property": "electric field gradients and quadrupole couplings", "method": {"name": "r²SCAN+rVV10", "program": "dft", "known_error": "In our tests on 74 crystals, 83 quadrupole couplings of various elements lay typically 10% from the measured ones, and within 25% four times in five, though small ones can be far off."}, "notes": ["The gradients are for atoms at rest. Vzz is the tensor's principal value of largest size. A coupling is the size of eQVzz/h, for the isotope's tabulated quadrupole moment Q (Stone, IAEA, INDC(NDS)-0833, 2021). A site's number counts its element's sites in the structure's order.", "The remaining notes are on the crystal's structure and ground state.", "The gap of a halide in r²SCAN+rVV10 is typically 25 to 35% too narrow, by our tests."], "caution": "Some of these results are doubtful; see the notes after them.", "values": {"sites": {"Ba": {"Vzz_1e21_V_per_m2": 4.78, "asymmetry": 0.71, "isotope": "137Ba", "quadrupole_coupling_size_MHz": 27.3, "highest_NQR_line_MHz": 14.7}, "Ca": {"Vzz_1e21_V_per_m2": 0.77, "asymmetry": 0.55, "isotope": "43Ca", "quadrupole_coupling_size_MHz": 0.762, "highest_NQR_line_MHz": 0.158}, "Ge": {"Vzz_1e21_V_per_m2": 2.54, "asymmetry": 0.27, "isotope": "73Ge", "quadrupole_coupling_size_MHz": 12.0, "highest_NQR_line_MHz": 2.0}, "Br1": {"Vzz_1e21_V_per_m2": -6.78, "asymmetry": 0.82, "Vzz_axis": "at 77° to its shortest bond (to Ca)", "isotope": "79Br", "quadrupole_coupling_size_MHz": 50.6, "highest_NQR_line_MHz": 28.0}, "Br2": {"Vzz_1e21_V_per_m2": 17.8, "asymmetry": 0.91, "Vzz_axis": "towards a neighbouring Ge", "isotope": "79Br", "quadrupole_coupling_size_MHz": 133, "highest_NQR_line_MHz": 75.2}, "Br3": {"Vzz_1e21_V_per_m2": 17.4, "asymmetry": 0.55, "Vzz_axis": "towards a neighbouring Ge", "isotope": "79Br", "quadrupole_coupling_size_MHz": 130, "highest_NQR_line_MHz": 68.3}}}, "structure": {"cell": {"a": 6.633, "b": 8.833, "c": 6.915, "beta": 90.48}, "sites": [["Ba", "1a", 0, 0, 0], ["Ca", "2l", 0.5, 0.261, 0.5], ["Ge", "1b", 0, 0.5, 0], ["Br", "2m", 0.2649, 0, 0.6229], ["Br", "2n", 0.248, 0.5, 0.6604], ["Br", "4o", 0.2549, 0.2787, 0.1541]], "relaxed_in": "r²SCAN+rVV10", "starting_structure": "a calculated one from the Alexandria database"}, "ground_state": {"method": "r²SCAN+rVV10", "program": "dft", "energy_above_hull_meV_per_atom": 66, "magnetic_order": "none"}, "notes_on_the_results": {"notes": ["By Löwdin's projections, Br1's p orbital along the axis of Vzz holds 1.88 electrons, and the two across it 1.81 each on average; Br2's p orbital along the axis of Vzz holds 1.70 electrons, and the two across it 1.88 each on average; Br3's p orbital along the axis of Vzz holds 1.69 electrons, and the two across it 1.86 each on average. These counts move charge from anions to cations, so they compare only between sites with like neighbours, and to about 0.03 electron. In our tests an imbalance of under 0.2 electron followed the gradient poorly.", "Where the asymmetry is near 1, Vzz's sign and axis say little."]}, "run_times": {"this_property": ["r²SCAN+rVV10 single point with electric field gradients (12 atoms, 96 k-points): 11 s on 16 vCPUs (Intel Xeon).", "r²SCAN+rVV10 single point (12 atoms, 96 k-points): 17 s on 16 vCPUs (Intel Xeon).", "Together these used 7.5 vCPU-minutes."]}}